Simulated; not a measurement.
{"formula": "LaRhTe", "space_group": "P3m1", "property": "optical response and colour of a metal", "method": {"name": "r²SCAN", "program": "dft", "known_error": "In our tests on 21 metals, its reflectance near 633 nm missed the measured one by 4 percentage points in the median, but by 19 to 28 in copper, TiN and AuAl₂, and in an earlier test by 38 in VN."}, "notes": ["The spectrum is that of independent particles, without local fields or spin–orbit coupling. The free electrons' damping isn't calculated, but taken as 0.1 eV. The transitions between bands are smeared by 0.1 eV, and their lifetimes, which would smooth peaks and dips, are left out.", "A reflectance is a flat surface's at normal incidence, and the colour is that of its mirror reflection in daylight. They and ε are means over polarisations. The film is free-standing and has that mean ε, and the sunlight is AM1.5G. The sphere is far smaller than the wavelength, and a value for a range is a mean over photon energy.", "r²SCAN misplaces the f levels of La, so the transitions from or to them are unreliable.", "The lowest plasmon is taken as the first energy at which ε₁ rises through zero with an ε₂ under 2, or under 5 if that zero is sharp. The strongest peak of energy loss can lie far higher. Over 8 eV ε₁ often grazes zero, so the plasmon can be many eV wide, and another zero could have counted. Its energy hasn't been tested against measurement."], "structure": {"cell": {"a": 4.531, "c": 4.154}, "sites": [["La", "1a", 0, 0, 0], ["Rh", "1b", "1/3", "2/3", 0.446], ["Te", "1c", "2/3", "1/3", 0.5054]], "relaxed_in": "r²SCAN", "starting_structure": "a calculated one from the Alexandria database"}, "values": {"unscreened_plasma_energy_of_free_electrons_eV": 2.0, "least_unscreened_plasma_energy_over_polarisations_eV": 1.78, "polarisation_of_plasmon_and_onset": "across c", "lowest_plasmon_eV": 13.6, "interband_onset_eV": null, "reflectance_percent": {"450 nm": 37, "550 nm": 42, "633 nm": 47, "650 nm": 49}, "permittivity_at_633_nm": {"ε1": 3.0, "ε2": 15}, "interband_ε2": {"0.5 eV": 4.1, "0.75 eV": 3.2, "1 eV": 5.5, "1.25 eV": 19, "1.5 eV": 24, "2 eV": 14, "3 eV": 12, "5 eV": 9.1}, "colour_CIELAB": {"L*": 71, "a*": 4, "b*": 5, "C*": 7}, "sunlight_absorbed_by_an_opaque_piece_percent": 54, "daylight_through_a_10_nm_film_percent": 33, "width_of_hyperbolic_range_eV": 0.0, "absorption_of_a_small_sphere_in_water_um2_per_um3": {"400 to 700 nm": 15, "700 to 1350 nm": 2.9}, "mean_interband_ε2_from_800_to_2500_nm": 11}, "ground_state": {"method": "r²SCAN", "program": "dft", "energy_above_hull_meV_per_atom": 18, "magnetic_order": "none"}, "notes_on_the_results": {"notes": ["The free electrons' plasma energy is 2.00 eV (2.1 across c and 1.8 along c). The plasmon is given for light polarised across c, where the crystal conducts best. That polarisation's ε₁ first rises through zero at 0.44 eV, but with an ε₂ of 11 that is too damped to count as a plasmon. The lowest zero that is sharp, or has little loss, is the plasmon at 13.60 eV.", "Up to 8 eV, the mean ε₂ of the transitions between bands has local peaks of 29 at 1.6 eV, 10 at 5.2 eV and 8.4 at 7.5 eV. For light polarised across c, the ε₂ of the transitions between bands is already over 1 at 0.3 eV, the lowest energy that is looked at, so no onset is given. A clear window, in which it stays under 1 just above the plasmon, is looked for only where the plasmon lies under 5 eV.", "At 633 nm, by axis, ε is 5.8 + 15i across c and −2.8 + 13i along c. Depending on the polarisation, it reflects 44% across c and 52% along c, a contrast of 7 points by the unrounded values.", "Between 0.5 and 5 eV, a small sphere of it in water absorbs with its most prominent peak at 4.56 eV, where its cross-section for each volume is 46 μm² per μm³ and ε is 0.68 + 8.0i for the polarisation that absorbs most. The sphere's plasmon needs ε₁ near −3.5 and a small ε₂.", "From 5.28 eV to 6.56 eV, ε₁ is negative for one polarisation and positive for another, and that is the widest of several such stretches. But to count as hyperbolic it has to be larger in size than ε₂ in both, and no such range is 0.05 eV wide. Within that stretch it comes nearest at 5.85 eV, where ε is −0.98 + 6.3i across c and 0.91 + 5.7i along c."]}, "run_times": {"this_property": ["r²SCAN single point with independent-particle optics (3 atoms, 900 k-points, 39 empty bands, k·p interpolation between the k-points): 58 min on 4 vCPUs (AMD EPYC)."]}}